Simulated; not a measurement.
{"formula": "Ca3Cr2Si3O12", "space_group": "Ia-3d", "property": "the elastic constants, and the bulk, shear and Young's moduli", "method": {"name": "small strains, starting from the crystal as relaxed in r²SCAN", "program": "our DFT code", "run_in": "r²SCAN", "as_run": ["Our DFT code strained the relaxed crystal, in r²SCAN."], "in_general": "The cell is strained slightly along each independent direction, its atoms are relaxed, and the elastic constants are read from the stresses, in the ground state's own method and magnetic order. The moduli are Hill's means for a dense polycrystal at 0 K. They say how a perfect crystal gives at first, and nothing of when it yields or breaks. Our DFT code, VASP or ABINIT gives the forces and stresses, and our own scripts fit the constants to them. Outside our DFT code they also relax the atoms, and they correct VASP's stress for its cutoff."}, "notes": ["Our DFT code strained the relaxed crystal, in r²SCAN."], "values": {"bulk_modulus_in_GPa": 162, "shear_modulus_in_GPa": 96, "Young's_modulus_in_GPa": 240}, "structure": {"cell": {"a": 12.002}, "sites": [["Ca", "24c", 0.125, 0, 0.25], ["Cr", "16a", 0, 0, 0], ["Si", "24d", 0.375, 0, 0.25], ["O", "96h", 0.0392, 0.0477, 0.6544]], "relaxed_in": "r²SCAN", "starting_structure": "a measured one from the Crystallography Open Database"}, "notes_on_the_results": {"notes": ["Elastic constants in GPa (atoms relaxed under strains of about 1%): C₁₁ = 311, C₁₂ = 87.0, C₄₄ = 86.1.", "A polycrystal, by Hill's mean: bulk modulus 162 GPa, shear modulus 95.6 GPa, Young's modulus 240 GPa, Poisson's ratio 0.25."]}, "run_times": {"this_calculation": ["Our DFT code, r²SCAN relaxation in a fixed cell for the elastic constants, 3 runs (80 atoms, 3×3×3 k-mesh, spin-polarised): from 23 s (2 steps) to 2.4 min (5 steps) on 16 vCPUs (AMD EPYC), summing to 5.0 min."]}}